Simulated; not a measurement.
{"formula": "Lu3Ru2Pd", "space_group": "P4/mmm", "property": "optical response and colour of a metal", "method": {"name": "r²SCAN", "program": "dft", "known_error": "In our tests on 21 metals, its reflectance near 633 nm missed the measured one by 4 percentage points in the median, but by 19 to 28 in copper, TiN and AuAl₂, and in an earlier test by 38 in VN."}, "notes": ["The spectrum is that of independent particles, without local fields or spin–orbit coupling. The free electrons' damping isn't calculated, but taken as 0.1 eV. The transitions between bands are smeared by 0.1 eV, and their lifetimes, which would smooth peaks and dips, are left out.", "A reflectance is a flat surface's at normal incidence, and the colour is that of its mirror reflection in daylight. They and ε are means over polarisations. The film is free-standing and has that mean ε, and the sunlight is AM1.5G. The sphere is far smaller than the wavelength, and a value for a range is a mean over photon energy.", "The lowest plasmon is taken as the first energy at which ε₁ rises through zero with an ε₂ under 2, or under 5 if that zero is sharp. The strongest peak of energy loss can lie far higher. Over 8 eV ε₁ often grazes zero, so the plasmon can be many eV wide, and another zero could have counted. Its energy hasn't been tested against measurement."], "values": {"unscreened_plasma_energy_of_free_electrons_eV": 4.68, "least_unscreened_plasma_energy_over_polarisations_eV": 4.47, "polarisation_of_plasmon_and_onset": "along c", "lowest_plasmon_eV": 11.75, "interband_onset_eV": null, "reflectance_percent": {"450 nm": 38, "550 nm": 48, "633 nm": 56, "650 nm": 58}, "permittivity_at_633_nm": {"ε1": -4.3, "ε2": 13}, "interband_ε2": {"0.5 eV": 67, "0.75 eV": 31, "1 eV": 29, "1.25 eV": 25, "1.5 eV": 20, "2 eV": 12, "3 eV": 10, "5 eV": 11}, "plasmonic_quality_−ε1/ε2_at_633_nm": 0.33, "colour_CIELAB": {"L*": 75, "a*": 5, "b*": 11, "C*": 12}, "sunlight_absorbed_by_an_opaque_piece_percent": 41, "daylight_through_a_10_nm_film_percent": 37, "width_of_hyperbolic_range_eV": 0.0, "absorption_of_a_small_sphere_in_water_um2_per_um3": {"400 to 700 nm": 21, "700 to 1350 nm": 5.7}, "mean_interband_ε2_from_800_to_2500_nm": 30}, "structure": {"cell": {"a": 3.357, "c": 9.948}, "sites": [["Lu", "1a", 0, 0, 0], ["Lu", "2g", 0, 0, 0.3246], ["Ru", "2h", 0.5, 0.5, 0.1692], ["Pd", "1d", 0.5, 0.5, 0.5]], "relaxed_in": "r²SCAN", "starting_structure": "a calculated one from the Open Quantum Materials Database"}, "ground_state": {"method": "r²SCAN", "program": "dft", "energy_above_hull_meV_per_atom": 0, "magnetic_order": "none"}, "notes_on_the_results": {"notes": ["The free electrons' plasma energy is 4.68 eV (4.5 across c and 5.1 along c). The plasmon is given for light polarised along c, where the crystal conducts best. That polarisation's ε₁ first rises through zero at 2.41 eV, but with an ε₂ of 5.8 that is too damped to count as a plasmon. The lowest zero that is sharp, or has little loss, is the plasmon at 11.75 eV.", "Up to 8 eV, the mean ε₂ of the transitions between bands has a local peak of 15 at 4.7 eV. For light polarised along c, the ε₂ of the transitions between bands is already over 1 at 0.3 eV, the lowest energy that is looked at, so no onset is given. A clear window, in which it stays under 1 just above the plasmon, is looked for only where the plasmon lies under 5 eV.", "At 633 nm, depending on the polarisation, it reflects 54% across c and 60% along c, a contrast of 5 points by the unrounded values.", "Between 0.5 and 5 eV, a small sphere of it in water absorbs with its most prominent peak at 2.34 eV, where its cross-section for each volume is 25 μm² per μm³ and ε is −1.0 + 6.0i. By 5 eV that cross-section has risen further, to 48. The sphere's plasmon needs ε₁ near −3.5 and a small ε₂.", "From 6.22 eV to 6.68 eV, ε₁ is negative for one polarisation and positive for another. But to count as hyperbolic it has to be larger in size than ε₂ in both, and no such range is 0.05 eV wide. Within that stretch it comes nearest at 6.44 eV, where ε is −1.6 + 6.3i across c and 1.0 + 6.8i along c."]}, "run_times": {"this_property": ["r²SCAN single point with independent-particle optics (6 atoms, 486 k-points, 127 bands, k·p interpolation between the k-points): 63 s on 4 vCPUs (Intel Xeon)."]}}